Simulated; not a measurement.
{"formula": "V2GaAl2", "space_group": "C2/c", "property": "electric field gradients and quadrupole couplings", "method": {"name": "r²SCAN", "program": "dft", "known_error": "In our tests on 74 crystals, none a known magnet or with a U, 83 quadrupole couplings lay typically 10% from the measured ones, but small ones can be far off, and in four salts with nearly degenerate d orbitals Fe's Mössbauer splittings were mostly 1.6 to 3 times too large."}, "notes": ["The gradients are for atoms at rest. Vzz is the tensor's principal value of largest size. A coupling is the size of eQVzz/h, for the isotope's tabulated quadrupole moment Q (Stone, IAEA, INDC(NDS)-0833, 2021).", "The gradients are those of the magnetic state, whose order, uneven filling of the orbitals or slight distortion can give a site a gradient or an asymmetry that the structure's symmetry forbids. Where it makes a site's atoms differ, the largest is given. An NQR line leaves out the hyperfine field of that order, which would split it."], "caution": "Some of these results are doubtful; see the notes after them.", "values": {"sites": {"V": {"Vzz_1e21_V_per_m2": 3.31, "asymmetry": 0.87, "isotope": "51V", "quadrupole_coupling_size_MHz": 4.17, "highest_NQR_line_MHz": 0.821}, "Ga": {"Vzz_1e21_V_per_m2": 9.64, "asymmetry": 0.31, "isotope": "69Ga", "quadrupole_coupling_size_MHz": 39.9, "highest_NQR_line_MHz": 20.2}, "Al": {"Vzz_1e21_V_per_m2": -2.11, "asymmetry": 0.66, "Vzz_axis": "at 31° to its shortest bond (to V)", "isotope": "27Al", "quadrupole_coupling_size_MHz": 7.47, "highest_NQR_line_MHz": 2.09}}}, "structure": {"cell": {"a": 9.685, "b": 4.769, "c": 6.768, "beta": 109.84}, "sites": [["V", "8f", 0.0877, 0.157, 0.4402], ["Ga", "4e", 0, 0.6683, 0.25], ["Al", "8f", 0.2006, 0.347, 0.1542]], "relaxed_in": "r²SCAN", "starting_structure": "a calculated one from the Alexandria database"}, "ground_state": {"method": "r²SCAN", "program": "dft", "energy_above_hull_meV_per_atom": 95, "magnetic_order": "antiferromagnetic"}, "notes_on_the_results": {"notes": ["By Löwdin's projections, Al's p orbital along the axis of Vzz holds 0.88 electrons, and the two across it 0.72 each on average. These counts move charge from anions to cations, so they compare only between sites with like neighbours, and to about 0.03 electron. In our tests an imbalance of under 0.2 electron followed the gradient poorly.", "At V and Ga, a coarser mesh of k-points may change the gradient by up to a quarter, or by 0.04 × 10²¹ V/m² where it is small.", "Where the asymmetry is near 1, Vzz's sign and axis say little.", "The remaining notes are on the crystal's structure and ground state.", "Only some starts reach its moments, and DFT often gives such a metal moments that the real one lacks, so this one's may not be real."]}, "run_times": {"this_property": ["r²SCAN single point with electric field gradients, 2 runs (20 atoms, spin-polarised): 42 s (288 k-points) and 65 s (630 k-points) on 16 vCPUs (AMD EPYC).", "r²SCAN single point (20 atoms, 288 k-points, spin-polarised): 55 s on 16 vCPUs (AMD EPYC).", "Together these used 43 vCPU-minutes."]}}